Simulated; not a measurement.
{"material": "amorphous Ge₆S₅₇Se₃₇", "nominal_atomic_percent": {"Ge": 6.0, "S": 57.0, "Se": 37.0}, "how_its_cells_were_made": "A learned potential (a NEP) cooled 6 melts of about 100 atoms (starting temperature 1200 K) at 0.7 K/ps, under 0.3 GPa, and another, PET-MAD, annealed them. VASP, in r²SCAN+rVV10 without spin, then relaxed each glass's atoms and volume at 0 K. The melts were cooled under a load, which was chosen to bring six trial glasses near their measured densities. So fast a quench leaves more disorder than a real glass has, and the composition may really crystallise or unmix.", "cell": "Number 5 of 6. One cell's values scatter about the glass's.", "atoms_in_the_cell": {"Ge": 6, "S": 57, "Se": 37}, "structure": {"method": "A learned potential's quench, last relaxed in r²SCAN+rVV10 by our DFT code.", "cubic_cell_side_angstrom": 14.291, "positions_angstrom": {"Ge": [[7.02, 2.01, 2.81], [2.6, 2.59, 11.29], [4.51, 14.25, 5.04], [13.35, 3.68, 6.61], [13.17, 9.98, 8.8], [12.91, 6.7, 8.0]], "S": [[0.28, 0.6, 1.27], [7.77, 11.3, 3.63], [3.96, 6.12, 4.69], [2.42, 0.75, 5.34], [11.51, 5.15, 0.92], [10.49, 0.22, 4.09], [4.85, 6.84, 13.76], [13.72, 8.59, 7.13], [0.32, 9.98, 4.54], [6.63, 7.63, 3.32], [11.2, 6.71, 13.81], [12.19, 8.28, 0.21], [1.07, 10.66, 11.89], [0.0, 3.99, 3.47], [1.69, 12.4, 12.5], [13.2, 12.62, 3.16], [4.99, 1.76, 13.62], [9.94, 2.11, 13.06], [3.85, 11.33, 10.17], [0.47, 12.27, 6.82], [2.98, 1.46, 13.19], [9.13, 5.84, 7.86], [8.29, 10.54, 12.44], [9.76, 4.39, 9.2], [2.03, 6.59, 4.75], [3.48, 8.37, 14.05], [0.1, 5.45, 9.15], [9.98, 9.96, 11.52], [1.88, 3.22, 3.06], [8.57, 1.08, 1.45], [5.86, 0.59, 6.72], [0.43, 4.7, 14.15], [5.55, 11.62, 6.75], [1.67, 0.79, 8.63], [12.53, 2.27, 8.14], [12.13, 5.53, 6.27], [13.02, 13.32, 6.72], [11.57, 11.25, 12.26], [1.8, 12.03, 0.42], [11.57, 11.9, 6.42], [4.13, 12.02, 5.31], [0.73, 11.6, 3.37], [0.22, 6.36, 12.88], [2.24, 13.73, 1.31], [0.38, 2.42, 11.17], [13.33, 2.58, 4.63], [10.5, 9.09, 4.57], [3.86, 12.56, 11.71], [0.05, 7.97, 14.04], [8.59, 0.42, 5.12], [7.19, 11.84, 11.22], [7.99, 2.34, 4.82], [13.46, 13.96, 14.28], [10.07, 7.46, 3.4], [3.43, 1.52, 9.47], [1.45, 7.15, 2.77], [10.71, 13.02, 12.49]], "Se": [[5.07, 11.16, 1.23], [11.31, 7.32, 9.63], [5.29, 7.98, 4.99], [12.37, 12.19, 1.23], [13.92, 8.25, 3.34], [8.08, 5.02, 1.2], [5.18, 13.29, 8.15], [6.12, 4.11, 2.12], [8.32, 6.47, 4.27], [12.73, 3.75, 14.04], [7.46, 13.89, 11.94], [0.42, 0.32, 10.37], [2.84, 2.9, 5.02], [3.84, 9.19, 1.77], [10.37, 1.75, 2.55], [5.16, 0.52, 2.84], [7.33, 10.81, 1.45], [3.73, 4.96, 13.81], [9.92, 10.97, 3.5], [8.91, 2.5, 8.57], [6.07, 5.8, 9.86], [7.98, 2.9, 12.41], [7.74, 7.18, 8.98], [10.7, 14.13, 10.48], [7.86, 5.11, 13.16], [0.62, 11.59, 8.98], [3.34, 7.41, 7.93], [10.68, 1.63, 7.14], [4.75, 9.32, 10.7], [3.33, 4.82, 11.43], [11.05, 11.05, 8.42], [6.04, 14.15, 13.87], [4.51, 5.34, 8.2], [1.15, 4.43, 7.47], [12.97, 8.62, 10.73], [11.36, 1.91, 11.39], [2.87, 8.05, 10.1]]}}, "density": {"method": "The volume that VASP's r²SCAN+rVV10 gave after the learned potential's quench.", "known_error": "It was about 4% under the measured density in 32 chalcogenide glasses and films.", "g_per_cm3": 2.95}, "thermal_conductivity": {"method": "Calculated by the harmonic theory of Allen and Feldman, in r²SCAN+rVV10 without spin, by our plane-wave PAW DFT code. That relaxed the cell's atoms again at its volume, to 0.003 eV/Å, and found its force constants by perturbation theory, at 300 eV and Γ. They were interpolated to 4×4×4 wavevectors, with the long-ranged forces of the Born charges. A mode's diffusivity sums its couplings to the others by the heat flux, and we gave that sum's delta function a Gaussian's standard deviation of 0.5 meV, which is four spacings of the lower half of the modes. The modes have Bose–Einstein statistics, and the structure is frozen at every temperature. Anharmonicity, the long free paths of sound waves, any electrons' heat and a film's interfaces are left out.", "known_error": "It usually reads low, and it failed its check on changes. For about 35 chalcogenide glasses and films at room temperature, it gave a median of about 0.75 of the measured value, and 0.6 to 1.15 for eight in ten. Most bulk selenides read about 0.7, as did Ge₂Sb₂Te₅, the best-measured film, while one laboratory's films and two Te-rich glasses mostly read high. It followed the changes among bulk Ge–Ga–Se glasses, but among like tellurides it did worse than assuming none. Other temperatures are unchecked, and many such glasses soften or crystallise below 600 K.", "at_300_k_w_per_m_k": 0.121, "along_x_y_and_z_at_300_k_w_per_m_k": [0.128, 0.124, 0.112], "by_temperature_w_per_m_k": {"100 K": 0.112, "150 K": 0.117, "200 K": 0.119, "250 K": 0.12, "300 K": 0.121, "400 K": 0.122, "500 K": 0.122, "600 K": 0.122}}, "dielectric_response": {"method": "Perturbation theory in r²SCAN+rVV10 by our DFT code, on one shifted k-point, with the ions' part from the harmonic modes at Γ. One soft mode can dominate that part in a cell.", "known_error": "These weren't checked against measurements, and defect levels in a quenched cell's gap can inflate them. In 99 chalcogenide cells the electronic constant was a median 6% above that of a method in VASP, and the static one 9%.", "electronic_dielectric_constant": 5.32, "static_dielectric_constant": 6.15, "mean_born_charges_e": {"Ge": 2.35, "S": -0.25, "Se": 0.01}}, "run_times": ["r²SCAN+rVV10 relaxation, perturbation theory with a field and Allen–Feldman sums in our DFT code (100 atoms): 891 s on 16 vCPUs (AMD EPYC)."]}